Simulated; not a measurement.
{"formula": "AuOCl", "space_group": "R-3", "property": "lattice thermal conductivity", "of": {"temperature_K": 600}, "method": {"name": "the phonons' Boltzmann equation with three-phonon, four-phonon and isotope scattering, and wave-like tunnelling between branches, on forces from r²SCAN", "program": "The DFT code, phono3py 4.13 and FourPhonon 1.3, with our own scripts for the force constants", "known_error": "In our test of r²SCAN near 300 K on 44 crystals that are bonded in three dimensions, it lay typically 13% above single crystals' measured values and 50% above polycrystals', and one in ten was off by a factor of 2."}, "notes": ["The conductivity is a mean over directions, for the perfect lattice as it is at 0 K, whether or not that survives to this temperature.", "The force constants were fitted to the forces in 78 randomly displaced supercells, with Born charges found by perturbation theory with r²SCAN.", "The strongest bonds set the cubic forces' share, which says little of a loosely held atom.", "The carriers' medians are weighted by the heat that each mode carries, and that of the free path needn't be the product of the other two. These medians follow whichever modes still carry the heat, so more scattering can raise them.", "Branches are counted from the lowest at each wavevector.", "The phonons' mesh has 243 wavevectors, and a listed mode's share of the heat is that of all its equivalent wavevectors together. The modes nearest Γ also stand for the longer waves that the mesh misses, so their shares, and those of the lowest frequencies, depend on the mesh. The four-phonon rates are sampled at random, so the lifetime and share of a mode that is scattered mostly that way can be far off.", "Tunnelling between branches is in the conductivity, and is left out of the shares of the heat and of the medians.", "Wavevectors q are in the reciprocal axes of the conventional cell. After ≡ comes the shortest equivalent one.", "The values leave out spin–orbit coupling.", "The remaining notes are on the crystal's structure and ground state.", "In our tests on compounds of Rh, Ir, Pd, Pt or Au with oxygen or a halogen, the gap in r²SCAN was typically 30 to 50% narrower than HSE06's, which may itself be too wide."], "values": {"conductivity_W_per_m_K": 1.7, "conductivity_by_axis_W_per_m_K": {"a": 1.8, "b": 1.8, "c": 1.6}, "isotopically_pure_conductivity_W_per_m_K": 1.7, "conductivity_in_100_nm_grains_W_per_m_K": 1.2, "conductivity_by_axis_within_one_100_nm_grain_W_per_m_K": {"a": 1.2, "b": 1.2, "c": 1.2}, "frequency_below_which_heat_is_carried_in_100_nm_grains_cm-1": {"50%": 32, "90%": 94}, "percent_of_heat_by_the_lowest_three_branches_in_100_nm_grains": 75, "lattice_thermal_diffusivity_mm2_per_s": 0.85, "isochoric_heat_capacity_MJ_per_m3_K": 2.02, "heat_carriers": {"median_free_path_nm": 32, "median_speed_km_per_s": 1.9, "median_lifetime_ps": 14, "percent_of_heat_capacity_that_carries_half_the_heat": 0.56}, "frequency_below_which_heat_is_carried_cm-1": {"50%": 28, "90%": 73}, "percent_of_heat_by_frequency_cm-1": {"0 to 20": 36, "20 to 40": 41, "40 to 60": 9, "60 to 80": 6, "80 to 100": 3, "100 to 120": 1, "120 to 140": 1, "over 140": 5}, "percent_of_heat_by_branch": {"1": 35, "2": 30, "3": 17, "4": 2, "5": 2, "6": 2, "7 to 54": 12}, "modes_that_carry_the_most_heat": [{"branch": 1, "at": "q = (1/3, 0, 0)", "equivalent_wavevectors": 6, "frequency_cm-1": 15, "speed_km_per_s": 2.4, "lifetime_ps": 55, "percent_of_heat": 12.5}, {"branch": 2, "at": "q = (1/3, 0, 0)", "equivalent_wavevectors": 6, "frequency_cm-1": 18, "speed_km_per_s": 2.6, "lifetime_ps": 34, "percent_of_heat": 9.5}, {"branch": 3, "at": "q = (1/3, 0, 0)", "equivalent_wavevectors": 6, "frequency_cm-1": 32, "speed_km_per_s": 3.2, "lifetime_ps": 12, "percent_of_heat": 4.8}, {"branch": 2, "at": "q = (1/3, 0, 1/9)", "equivalent_wavevectors": 6, "frequency_cm-1": 24, "speed_km_per_s": 2.1, "lifetime_ps": 24, "percent_of_heat": 3.6}, {"branch": 3, "at": "q = (1/3, 0, 1/9)", "equivalent_wavevectors": 6, "frequency_cm-1": 34, "speed_km_per_s": 2.9, "lifetime_ps": 10, "percent_of_heat": 2.9}, {"branch": 1, "at": "q = (0, 1/3, 1/9)", "equivalent_wavevectors": 6, "frequency_cm-1": 14, "speed_km_per_s": 1.4, "lifetime_ps": 42, "percent_of_heat": 2.8}, {"branch": 1, "at": "q = (1/3, 0, 1/9)", "equivalent_wavevectors": 6, "frequency_cm-1": 20, "speed_km_per_s": 1.9, "lifetime_ps": 23, "percent_of_heat": 2.6}, {"branch": 1, "at": "q = (0, 0, 1/9)", "equivalent_wavevectors": 2, "frequency_cm-1": 11, "speed_km_per_s": 1.9, "lifetime_ps": 93, "percent_of_heat": 2.5}], "heat_capacity_weighted_anharmonic_linewidth_percent_of_frequency": 2.7, "that_linewidth_without_four_phonon_scattering_percent": 1.6, "cubic_forces_at_classical_thermal_displacements_percent_of_harmonic": 22, "four_phonon_percent_of_heat_carrying_phonons_scattering": 19, "tunnelling_percent_of_conductivity": 12}, "structure": {"cell": {"a": 13.684, "c": 6.468}, "sites": [["Au", "18f", 0.0588, 0.4698, 0.1733], ["O", "18f", 0.0118, 0.5857, 0.1165], ["Cl", "18f", 0.0681, 0.1822, 0.8009]], "relaxed_in": "r²SCAN", "starting_structure": "a measured one from the Crystallography Open Database"}, "ground_state": {"method": "r²SCAN", "program": "dft", "energy_above_hull_meV_per_atom": 0, "magnetic_order": "none"}, "notes_on_the_results": {"notes": ["The conductivity would be 23% higher without four-phonon scattering, and unchanged in the relaxation-time approximation.", "Our own correction for the longest sound waves, which phono3py's mesh samples poorly, gives 18% of the conductivity.", "The grains' walls are taken to scatter every phonon. The conductivity in grains includes 0.20 W/(m K) of tunnelling, which was calculated again with the walls' scattering added to the modes' widths. The values by axis within one grain include tunnelling.", "Tunnelling isn't calculated again for the mean values without four-phonon scattering and with one isotope of each element, but is held at 0.21 W/(m K).", "By the fitted force constants, the lowest optical mode at Γ is 68 cm⁻¹, with 55% of its kinetic energy on Au and 39% on Cl; and the lowest mode of the waves that double the cell, at q = (0, 1/2, 1) ≡ (1/2, 1/2, 0), is 26 cm⁻¹, with 81% of its kinetic energy on Au and 12% on Cl. Under 40 cm⁻¹ the fit can be off by tens of cm⁻¹, and can hide a weak instability. A mode can be low because its atoms are heavy, so these shares needn't show which atom is held most loosely.", "A separate calculation of its harmonic spectrum, by frozen waves, found no imaginary mode at its own wavevectors."]}, "run_times": {"this_property": ["Drawing of randomly displaced supercells: 2 s on 4 vCPUs (Intel Xeon).", "r²SCAN single point, 78 runs: from 9 s (54 atoms, 6 k-points) to 47 s (90 atoms, 12 k-points) on 16 vCPUs (AMD EPYC), summing to 26 min.", "r²SCAN single point, 4 runs (54 atoms, 4 k-points): 20 to 27 s each on 4 vCPUs (AMD EPYC), summing to 88 s.", "r²SCAN DFPT permittivity and Born charges with their ground state (18 atoms, 80 k-points, further k-points of its own for the field's response): 20 s on 16 vCPUs (AMD EPYC).", "phono3py and FourPhonon, phonon Boltzmann transport with three-phonon scattering and randomly sampled four-phonon processes, after a fit of force constants to given forces (18 atoms, 243 three-phonon q-points): 3.0 min on 16 vCPUs (AMD EPYC).", "Together these used 8.0 vCPU-hours."]}}